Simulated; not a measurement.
{"formula": "Cs3Y2(NH2)9", "space_group": "R-3c", "property": "surface energy and band edges", "of": {"face": "(0 1 -1 2)", "termination": "H, with H at 0.34 Å, N at 0.77 Å and H at 1.54 Å beneath it as cut"}, "method": {"name": "r²SCAN on a slab", "program": "dft"}, "notes": ["The cut isn't flat, but goes round some atoms.", "The cut breaks 7.0 Cs–N (3.34 to 3.47 Å) bonds per nm², besides 10.6 Cs–N (3.63 to 3.72 Å) contacts, for the two new faces together.", "The slab is bare and stoichiometric. A learned potential (PET-OMat) chose its cut and starting positions, from which r²SCAN relaxed it, with its middle held.", "The remaining notes are on the crystal's structure and ground state.", "The gap in r²SCAN is typically 20 to 30% too narrow, by our tests."], "caution": "Some of these results are doubtful; see the notes after them.", "values": {"surface_energy_J_per_m2": null, "ionisation_energy_eV": null, "electron_affinity_eV": null}, "structure": {"cell": {"a": 12.232, "c": 18.064}, "sites": [["Cs", "18e", 0.3586, 0, 0.25], ["Y", "12c", 0, 0, 0.1537], ["N", "18e", 0.8564, 0, 0.25], ["N", "36f", 0.0068, 0.163, 0.4152], ["H", "36f", -0.0051, 0.2388, 0.4088], ["H", "36f", 0.0495, 0.1748, 0.4653], ["H", "36f", 0.0732, 0.2319, 0.7604]], "relaxed_in": "r²SCAN", "starting_structure": "a calculated one from the Materials Project", "slab": {"atoms": 192, "thickness_A": 20.6, "surface_cell": {"a": 9.28, "b": 12.23, "gamma": 90.0}}}, "ground_state": {"method": "r²SCAN", "program": "dft", "energy_above_hull_meV_per_atom": 0, "magnetic_order": "none"}, "notes_on_the_results": {"notes": ["More than 3.5 Å below the face, neighbouring atoms move 0.6 Å against each other as the slab relaxes, so it may no longer be a piece of this crystal. So its figures are unreliable, and none is given as a value."], "on_the_method": {"known_error": "None applies, since it gives no value."}}, "run_times": {"this_property": ["The learned potential PET-OMat, first guess at the structure, which DFT may not use (64 atoms): 12 s on 4 vCPUs (AMD EPYC).", "The learned potential PET-OMat, screening and relaxations of candidate slabs, 4 runs: from 5.9 min (at most 128 atoms, 1 face) to 27 min (at most 200 atoms, 6 faces) on 16 vCPUs (AMD EPYC), summing to 57 min.", "r²SCAN relaxation in a fixed cell, 8 runs (4 k-points, cell with vacuum): from 60 s (128 atoms, 10 steps) to 2.1 min (192 atoms, 10 steps) on 16 vCPUs (AMD EPYC), summing to 11 min.", "r²SCAN single point, 12 runs: from 8 s (64 atoms, 3×3×3 k-mesh) to 67 s (192 atoms, 9 k-points, cell with vacuum) on 16 vCPUs (AMD EPYC), summing to 7.2 min.", "r²SCAN single point with band energies, 5 runs: from 8 s (64 atoms, 3×3×3 k-mesh, bands at 1 k-point) to 2.2 min (192 atoms, 9 k-points, bands at 14 k-points, cell with vacuum) on 16 vCPUs (AMD EPYC), summing to 7.7 min.", "r²SCAN single point with band energies (64 atoms, 9 k-points, bands at 1 k-point): 14 s on 4 vCPUs (AMD EPYC).", "HSE06 single point, 2 runs: 19 s (64 atoms, 9 k-points) and 85 s (128 atoms, 2 k-points, cell with vacuum) on 16 vCPUs (AMD EPYC).", "Together these used 23 vCPU-hours.", "These runs were for 4 cuts of its faces together."]}}